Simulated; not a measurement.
{"film": "Ir", "face": "Ir(111)", "precursor": "Ir(EtCp)(chd)", "co_reactants": ["CH3OH"], "abbreviations": {"EtCpH": "1-ethylcyclopentadiene, C7H10", "EtCp": "ethylcyclopentadienyl, C7H9", "chd": "1,3-cyclohexadiene, C6H8", "C6H6": "benzene, C6H6"}, "about": "A calculated cycle of thermal atomic layer deposition (ALD), in growth on one face of the film itself, so it says nothing of nucleation on another material. Its values are calculated, and use a measurement only where they say so. The precursor and the process may never have been tried, and volatility wasn't calculated. * marks an adsorbed species, (g) a gas and (s) a solid. Formulas show which atoms are joined, and no multiple bonds.", "caveat": "In rev-vdW-DF2's tests of this slab with Cl, CO and an adatom, a finer k-mesh than the energies' moved an energy of adsorption by up to 0.02 eV (1.0%), a wider cell (where the site was the same) by 0.05 eV (2.3%), and more held layers by 0.06 eV (2.9%), where the percentages are of those energies' mean size.", "series": ["Thermal ALD on Ir(111) with CH3OH, in which the metal's precursor changes", "Thermal ALD on Ir(111) from Ir(EtCp)(chd), in which the co-reactant changes", "Thermal ALD from Ir(EtCp)(chd) and CH3OH, in which the film or its face changes"], "conditions": "Ir(EtCp)(chd) at 10 Pa for 2 s, then CH3OH at 100 Pa for 10 s, each followed by 5 s in vacuum.", "method": {"slab": "The slab was cut from the crystal at rev-vdW-DF2's lattice (a = 3.859 Å), and is 11.1 Å thick, with its lowest 67% of atoms held.", "dft": "Plane-wave PAW DFT in our DFT code. Each adsorbed fragment and each step was calculated alone on a slab about 11 to 14 Å wide. Learned potentials proposed poses and paths, and rev-vdW-DF2 gave the structures and the adsorbates' harmonic vibrations. r²SCAN+rVV10, optB88-vdW and RPBE are single points on those. optB88-vdW is close kin to rev-vdW-DF2, so their agreement shows little. RPBE has no dispersion, and can leave a molecule unbound on those structures, which acts as a false barrier to its landing, so its kinetics means little for bulky precursors.", "network": "The steps were listed by rule: the loss of each ligand, the scissions of small fragments, chosen transfers of H and of ligands, and the ways to volatile products. A step outside that list may be faster. A metal complex or silane that any of our cycles doses is taken only in the pose in which it lands, even where a step makes it on the face. Some have a form that is lower by 0.2 to about 2 eV, so such a step can be far too slow. A larger ligand breaks down only by the one or two routes that a rough search with the learned potential PET-MAD found easiest, and takes H in one order. That choice matters: for one Ru precursor, adding other cycles' carbon fragments cut the growth 7 to 600 times, and the precursor's own deposition thousands of times.", "rates": "Harmonic transition-state theory, on the adsorbates' own modes less a saddle's lowest, with those under 50 cm⁻¹ raised to that, and ideal gases with their full entropy. There's no tunnelling, and equivalent paths count once. Diffusion and a molecule's landing in its adsorbed state are assumed to have no barrier. An atom joins or leaves a solid, with no barrier, as a bare adatom. On a flat face a lone one usually lies well above the solid, so the last ligand may leave more easily at a real step or island. A metal atom can also do so with one of the face's O, as at a kink, and in a further run with one halogen. Either can give etching, which may or may not be real. Where DFT's layers of a compound film's own elements, or of Al or Zn, gather into islands, atoms also pass straight between those and the solids, which can speed etching as well as growth, though a step's values are a lone adatom's. Other atoms first have to leave theirs.", "simulation": "Our own mean-field rate equations, with 15 sites a nm² and nothing fitted to measurements, ran from the clean face for up to 100 cycles. Residues can go on building up for thousands, so even a growth that isn't marked as still changing may later fall, or stop. By-products never return, one with a metal, Si or B but no C or H leaves no faster than its vapour pressure in that functional allows (where it isn't also a reactant, and the calculated solids and 100 Pa of O2 can make it up; RPBE's is often many powers of ten above the others', and can give false etching), and the face keeps its structure. In a cycle, residues stay on top and block the face, and a solid that their chemical potentials favour is only noted. The precursor was also run by itself, on the steps that all its cycles on this face share, and once more with its metal's carbides, nitrides, oxides and phosphides free to grow and one atomic layer of the film within reach. Any carbon of its own can also become graphite, with no barrier, in a third such run, and in no other. In those three its own O, and its N except on a nitride, are crowded as its other fragments are. No other solid has a surface of its own, so the model can miss the growth of an oxide that ends a real window. The cycles ended sooner only where they repeated exactly, or were very slow to integrate. Any others are marked as still changing if their deposit varied by over 5% plus 0.005 atoms a nm² in the last 30, unless they swing. A swing's mean can depend on the time steps. Bare foreign adatoms that are under 1e-20 a site name no solid, unless the face also holds islands of them, or bare carbon chains.", "crowding": "A fragment's binding weakens as in DFT's layers of it, or of one with the same two or more atoms other than H, and steeply beyond the densest, which a small cell can make too sharp for a large ligand. Any other, and NH3, is raised by the layer's spreading pressure times its van der Waals footprint, and if it's volatile by at most its binding. Any attraction in DFT's layers is left out, unless single atoms gather into islands. A gas with a calculated vapour pressure counts as volatile above 1e-4 Pa, a sharp switch that can itself start or stop the growth. Only this cycle's own layers lend their curves, so another cycle on this face may crowd the same fragment differently. A molecule that may lie on top of the layer takes almost no room, so one that evaporates slowly can pile up past a layer. A metal complex's saddle is raised as its reactants are, and any other by the mean of its two sides. There are no hydrogen bonds between unlike species, so NH3 and H2O are hindered too much. In 5678 of our rev-vdW-DF2 calculations of a fragment or a saddle in a layer of another, made after this rule was chosen, the mean rise was 0.52 eV, and 0.80 eV by this rule, whose mean error was 0.50 eV (77% of the rises' mean size). 40% of those layers were of O, CO, Cl or F, and 75% on pure metals. A full layer can jam, since a step's products need their whole size in it, which can give a false lack of growth. Growth can be very sensitive to those sizes: making one residue 7% smaller cut one cycle's a hundredfold, and giving fragments that differ only in H their own sizes, in place of one, moved some onsets by over 200 K, in several functionals alike. The model also assumes that H crowds only H, that bare metal atoms crowd only each other, that a co-reactant's own O, N, halogen, Si, B, Al or Zn species crowd only each other (but for O beside a halide or oxide precursor), and that all the rest crowd each other. In DFT's layers those groups do crowd each other. The assumption stands in for a real layer's defects and for reactions on top of it, so the groups' amounts can add up to more than a real face holds. One further run has a single group. Where a layer was calculated in two cells, and its lone fragment binds more strongly in the wider one than in the narrower, that gain is left out, as is any smaller repulsion."}, "checks_against_measurements": ["This model missed our pass mark against published processes (70% of each outcome right, and temperatures within 50 K, better than guessing their median and 75% in order). So did an earlier version, whose cases guided its changes. It ran at its own doses, on flat faces, and is fitted to no case, but wasn't built blind to any. Growth counted, self-limited or not, at any temperature that the paper tried, unless one foreign solid stayed favoured. The figures are rev-vdW-DF2's. Its new cases are too few for a pass. Of 6 processes that grew the metal, it grew it in 3, but all of those are just old cases with one more dose. In 6 that grew an oxide or a nitride, it grew no metal, but nothing else either. For 7 precursors, its temperatures of decomposition were a mean 219 K from the published ones (42% of the absolute temperature; +162 K with its sign), or 120 K (23%; +40 K) if their carbon can become graphite, against 85 K for guessing their median. Many of the published ones are only upper bounds, and one is disputed. On the old cases, which are no test of the changes, it grew the metal in 19 of the 24 that did (RPBE in 4, and rev-vdW-DF2 in 2 if every adsorbate crowds every other), and wrongly in 3 of the 11 that didn't. It was off by 78 K (16%; +58 K) in 18 lowest reported temperatures of growth, against 47 K for guessing, and by 267 K (50%; +255 K) in 8 of decomposition, or 126 K (24%; +37 K) with graphite, against 86 K. Temperatures outside 50 to 650 °C count as those ends, and without graphite 9 of the 15 precursors didn't decompose below 650 °C. Most of the processes that grew the metal burn the ligands of Ru, Rh or Ir, and none confirms the model's growth from a chloride, or of a silicide or an aluminide.", "Against the tabulated enthalpies of 26 whole reactions of 12 precursors (halides, carbonyls and RuO₄), for each molecule of precursor, the mean absolute error was 1.57 eV (47% of the mean size) in rev-vdW-DF2, 1.59 (47%) in r²SCAN+rVV10, 1.94 (57%) in optB88-vdW and 1.76 (52%) in RPBE. Every one was too far uphill in every method, so the methods' spread doesn't show this error. VASP repeated three of them in all but RPBE, and was a further 0.05 to 0.36 eV uphill (2% to 13% of the error). In rev-vdW-DF2, 93 differences between them of over 0.3 eV (5.1 on average) were 15% off, and 95% had the right sign. So rev-vdW-DF2 missed our pass mark (0.5 eV and 15%). For 3 that burn two precursors' ligands, the mean absolute error was 5.53 eV (8.9% of the mean size) in rev-vdW-DF2, 4.46 (7.1%) in r²SCAN+rVV10, 5.67 (9.1%) in optB88-vdW and 4.88 (7.8%) in RPBE. So rev-vdW-DF2 missed our pass mark (the same).", "Against 15 barriers of small molecules on Ru, Rh, Ir and NiAl, derived from measurements (three are those of functionals that match molecular beams, one of them RPBE), the mean absolute error was 0.41 eV (46% of the mean size) in rev-vdW-DF2, 0.50 (55%) in r²SCAN+rVV10, 0.35 (39%) in optB88-vdW and 0.16 (18%) in RPBE. On average rev-vdW-DF2 put the 7 from the gas 0.56 eV (77%) too low, the 5 splittings on the surface 0.29 eV (31%) too low and the 3 recombinations 0.28 eV (22%) too high. In rev-vdW-DF2, 29 differences between them of over 0.2 eV (0.87 on average) were 58% off, and 86% had the right sign. So rev-vdW-DF2 missed our pass mark (0.2 eV and 25%, with differences under 50% off and 85% right in sign). RPBE met it. Trends between faces are barely tested. No measured case had a halogen, a precursor or a large ligand, or was on Mo or a silicide.", "Against 9 binding energies of H, O and small molecules on Ru, Rh and Ir, derived from measurements, the mean absolute error was 0.33 eV (29% of the mean size) in rev-vdW-DF2, 0.49 (43%) in r²SCAN+rVV10, 0.33 (29%) in optB88-vdW and 0.29 (25%) in RPBE. In rev-vdW-DF2, all of them were too strong. RPBE's error is mostly that of NH₃ and two alkanes, which it binds too weakly or not at all. In rev-vdW-DF2, 7 differences between them of over 0.2 eV (0.61 on average) were 25% off, and 100% had the right sign. So rev-vdW-DF2 missed our pass mark (0.2 eV and 25%, with differences under 50% off and 85% right in sign). Trends between faces are barely tested. No measured case had a halogen, a precursor or a large ligand, or was on Mo or a compound."], "this_network": {"fragments": 83, "steps": {"with a saddle": 107, "with no saddle on their lowest proposed path": 1, "with an estimated top": 4}, "layers": 12}, "how_steps_are_given": "Each functional's list is the reaction energy and the barrier (electronic, in eV), and log10 of the rate constant per second at 200, 300 and 400 °C. All are for the bare face, and count from reactants that lie apart, so crowding changes them. A rate is the constant times each reactant's coverage, and a landing's is for one site at its dose's pressure. The bonds and the prefactor are rev-vdW-DF2's, and the prefactor goes with the electronic barrier at 300 °C. The lists of fastest steps rank only scissions, chosen transfers and desorption, and not additions or most other reverse steps, which may be faster.", "cycle": {"simulation": "rev-vdW-DF2's at 400 °C", "outcome": "no growth of Ir, with solid C favoured", "route": "A closed route for one unit of film, which doesn't run at any useful rate. It's pieced together from the commonest steps in any of that simulation's cycles, with a preference for taking up a co-reactant and for ordinary by-products.", "net": {"reaction": "Ir(EtCp)(chd)(g) + 9/4 CH3OH(g) → Ir(s) + 13/2 C2H4(g) + 9/4 CO(g)", "electronic energy, and free energy at 200, 300 and 400 °C with each gas at 1 bar, in eV": {"rev-vdW-DF2": [4.66, -0.31, -1.23, -2.14], "r²SCAN+rVV10": [5.14, 0.16, -0.75, -1.66], "optB88-vdW": [4.19, -0.79, -1.7, -2.61], "RPBE": [3.11, -1.86, -2.78, -3.69]}, "agreement": "The functionals agree on the sign at 300 °C, where they differ by up to 2.03 eV, or 126% of its mean size.", "by_other_methods": {"about": "Enthalpy at 298 K, partly from measurement. The gases and the solid's free atoms are in each method, in Gaussians, with rev-vdW-DF2's vibrations. The atoms condense by their elements' measured enthalpies of sublimation (CRC Handbook, 2000), and a compound forms from its elements in rev-vdW-DF2. It has no spin–orbit coupling, whose lowering of a heavy atom would put deposition further downhill. No rate or simulation uses it. Against the tabulated enthalpies of 12 reductions of gaseous halides and oxides by H₂, the mean absolute error was 0.46 eV (20% of the mean size) in ωB97M-V, 0.55 (23%) in ωB97M(2) and 0.35 (15%) in CCSD(T). So ωB97M-V missed our pass mark (0.5 eV and 15%). On the 26 reactions by which the slabs' methods were checked, the mean absolute error was 0.72 eV (21% of the mean size) in ωB97M-V, 0.85 (25%) in ωB97M(2) and 0.32 (9.4%) in CCSD(T). On the 3 that burn ligands, the mean absolute error was 1.68 eV (2.7% of the mean size) in ωB97M-V, 1.68 (2.7%) in ωB97M(2) and 0.32 (2.1%) in CCSD(T) (on the 1 that gave a value). No scored case had Rh or Ir.", "enthalpy_at_25_°C_eV": {"CCSD(T)": 3.73, "ωB97M-V": 3.74, "ωB97M(2)": 4.6}}}, "doses": [{"dose": "Ir(EtCp)(chd)", "sum": "Ir(EtCp)(chd)(g) + 4 CCHCHC(C)CHC* + 11 CCHCHC* → Ir(s) + CCHCHCHC* + 16 CHCCHCHC*", "steps": [{"step": "Ir(EtCp)(chd)(g) → Ir(EtCp)(chd)*", "rev-vdW-DF2": [-1.29, 0.0, 3.6, 3.6, 3.5], "r²SCAN+rVV10": [-1.71, 0.0, 3.6, 3.6, 3.5], "optB88-vdW": [-1.39, 0.0, 3.6, 3.6, 3.5], "RPBE": [0.55, 0.55, -7.9, -6.9, -6.1]}, {"step": "Ir(EtCp)(chd)* → Ir(cyclo[CH2CHCHCHCHCH])(EtCp)* + H*", "rev-vdW-DF2": [-2.67, 0.52, 8.6, 9.6, 10.2], "r²SCAN+rVV10": [-2.94, 0.67, 7.0, 8.2, 9.1], "optB88-vdW": [-2.51, 0.51, 8.7, 9.6, 10.2], "RPBE": [-1.53, 0.06, 13.0, 13.1, 13.1], "bonds_at_the_saddle": "C–H 1.61 Å", "log10_prefactor": 14.1}, {"step": "Ir(cyclo[CH2CHCHCHCHCH])(EtCp)* → Ir(EtCp)* + cyclo[CH2CHCHCHCHCH]*", "rev-vdW-DF2": [-0.89, 0.58, 6.9, 7.9, 8.7], "r²SCAN+rVV10": [-1.0, 0.59, 6.8, 7.8, 8.6], "optB88-vdW": [-0.86, 0.59, 6.7, 7.8, 8.6], "RPBE": [-1.2, 0.55, 7.1, 8.1, 8.8], "bonds_at_the_saddle": "Ir–C 2.45 Å", "log10_prefactor": 13.0}, {"step": "Ir(EtCp)* → Ir(cyclo[C(CHCH3)CHCHCHCH])* + H*", "rev-vdW-DF2": [0.16, 0.78, 5.8, 7.0, 7.9], "r²SCAN+rVV10": [0.04, 0.83, 5.3, 6.6, 7.5], "optB88-vdW": [0.23, 0.81, 5.5, 6.8, 7.7], "RPBE": [0.61, 0.95, 4.0, 5.5, 6.6], "bonds_at_the_saddle": "C–H 1.87 Å", "log10_prefactor": 13.9}, {"step": "Ir(cyclo[C(CHCH3)CHCHCHCH])* → Ir* + cyclo[C(CHCH3)CHCHCHCH]*", "rev-vdW-DF2": [-0.03, 0.7, 2.7, 4.2], "r²SCAN+rVV10": [-0.05, 1.29, -0.6, 1.7, 3.3], "optB88-vdW": [0.04, 0.7, 2.7, 4.2], "RPBE": [0.49, 1.71, -5.0, -2.0, 0.2], "bonds_at_the_saddle": "Ir–C 2.68 Å", "log10_prefactor": 13.0}, {"step": "cyclo[C(CHCH3)CHCHCHCH]* → cyclo[C(CHCH2)CHCHCHCH]* + H*", "rev-vdW-DF2": [-0.11, 0.69, 6.5, 7.6, 8.4], "r²SCAN+rVV10": [-0.17, 0.67, 6.8, 7.9, 8.6], "optB88-vdW": [-0.03, 0.81, 5.4, 6.7, 7.6], "RPBE": [0.09, 0.87, 4.6, 6.1, 7.1], "bonds_at_the_saddle": "C–H 1.48 Å", "log10_prefactor": 13.7}, {"step": "cyclo[C(CHCH2)CHCHCHCH]* → cyclo[C(CHCH)CHCHCHCH]* + H*", "rev-vdW-DF2": [0.07, 0.71, 6.8, 8.0, 8.8], "r²SCAN+rVV10": [-0.05, 0.63, 7.7, 8.7, 9.4], "optB88-vdW": [0.15, 0.82, 5.6, 7.0, 7.9], "RPBE": [0.12, 0.77, 6.1, 7.4, 8.3], "bonds_at_the_saddle": "C–H 1.47 Å", "log10_prefactor": 14.2}, {"step": "cyclo[C(CHCH)CHCHCHCH]* → cyclo[C(CHC)CHCHCHCH]* + H*", "rev-vdW-DF2": [0.06, 0.56, 8.6, 9.4, 10.0], "r²SCAN+rVV10": [0.03, 0.53, 8.9, 9.7, 10.3], "optB88-vdW": [0.1, 0.62, 8.0, 8.9, 9.6], "RPBE": [0.09, 0.58, 8.3, 9.2, 9.8], "bonds_at_the_saddle": "C–H 1.54 Å", "log10_prefactor": 14.3}, {"step": "cyclo[C(CHC)CHCHCHCH]* → cyclo[C(CHC)CCHCHCH]* + H*", "rev-vdW-DF2": [0.53, 1.11, 2.8, 4.6, 5.9], "r²SCAN+rVV10": [0.48, 1.11, 2.7, 4.6, 5.9], "optB88-vdW": [0.61, 1.22, 1.5, 3.6, 5.0], "RPBE": [0.58, 1.19, 1.9, 3.9, 5.3], "bonds_at_the_saddle": "C–H 1.56 Å", "log10_prefactor": 14.3}, {"step": "cyclo[CH2CHCHCHCHCH]* → C6H6* + H*", "rev-vdW-DF2": [-0.47, 0.44, 9.3, 9.9, 10.4], "r²SCAN+rVV10": [-0.54, 0.41, 9.6, 10.2, 10.6], "optB88-vdW": [-0.41, 0.54, 8.2, 9.0, 9.6], "RPBE": [-0.35, 0.55, 8.1, 9.0, 9.6], "bonds_at_the_saddle": "C–H 1.50 Å", "log10_prefactor": 13.8}, {"step": "cyclo[C(CHC)CCHCHCH]* → cyclo[C(CHC)CCCHCH]* + H*", "rev-vdW-DF2": [0.47, 1.09, 3.6, 5.5, 6.9], "r²SCAN+rVV10": [0.55, 1.16, 3.0, 5.0, 6.4], "optB88-vdW": [0.32, 1.01, 4.5, 6.3, 7.5], "RPBE": [0.08, 0.84, 6.3, 7.8, 8.8], "bonds_at_the_saddle": "C–H 1.49 Å", "log10_prefactor": 15.2}, {"step": "C6H6* → cyclo[CCHCHCHCHCH]* + H*", "rev-vdW-DF2": [0.56, 1.2, 2.2, 4.2, 5.7], "r²SCAN+rVV10": [0.47, 1.16, 2.6, 4.5, 5.9], "optB88-vdW": [0.62, 1.29, 1.2, 3.4, 4.9], "RPBE": [0.6, 1.26, 1.6, 3.7, 5.2], "bonds_at_the_saddle": "C–H 1.58 Å", "log10_prefactor": 14.7}, {"step": "cyclo[C(CHC)CCCHCH]* → CCHCHC(C)CHC*", "note": "Its top is the highest of several saddles.", "rev-vdW-DF2": [-0.96, 0.18, 11.5, 11.8, 12.0], "r²SCAN+rVV10": [-1.16, 0.16, 11.7, 11.9, 12.1], "optB88-vdW": [-0.8, 0.26, 10.6, 11.0, 11.3], "RPBE": [-0.69, 0.26, 10.6, 11.0, 11.3], "bonds_at_the_saddle": "C–C 1.81 Å", "log10_prefactor": 13.3}, {"step": "CCHCHC(C)CHC* → CCHCHCCHC* + C*", "times": "5", "rev-vdW-DF2": [0.07, 1.46, -2.2, 0.4, 2.3], "r²SCAN+rVV10": [-0.01, 1.42, -1.8, 0.8, 2.6], "optB88-vdW": [0.04, 1.51, -2.7, 0.1, 2.0], "RPBE": [0.05, 1.61, -3.8, -0.9, 1.2], "bonds_at_the_saddle": "C–C 2.71 Å", "log10_prefactor": 13.3}, {"step": "cyclo[CCHCHCHCHCH]* → cyclo[CCCHCHCHCH]* + H*", "rev-vdW-DF2": [0.26, 1.01, 3.8, 5.6, 6.9], "r²SCAN+rVV10": [0.37, 2.1, 4.2, 5.7], "optB88-vdW": [0.09, 0.84, 5.6, 7.1, 8.1], "RPBE": [-0.25, 0.51, 9.1, 10.0, 10.7], "bonds_at_the_saddle": "C–H 1.23 Å", "log10_prefactor": 14.5}, {"step": "cyclo[CCCHCHCHCH]* → CCHCHCHCHC*", "rev-vdW-DF2": [-0.6, 1.0, 3.3, 5.1, 6.3], "r²SCAN+rVV10": [-0.85, 1.04, 2.9, 4.7, 6.0], "optB88-vdW": [-0.36, 1.08, 2.5, 4.4, 5.7], "RPBE": [-0.09, 1.03, 3.0, 4.8, 6.1], "bonds_at_the_saddle": "C–C 1.85 Å", "log10_prefactor": 13.9}, {"step": "CCHCHCHCHC* → CCHCHCHCC* + H*", "rev-vdW-DF2": [0.47, 1.58, -1.3, 3.4], "r²SCAN+rVV10": [0.55, 1.74, -3.0, 0.0, 2.2], "optB88-vdW": [0.34, 1.5, -0.5, 2.1, 4.0], "RPBE": [0.12, 1.29, 1.7, 4.0, 5.5], "bonds_at_the_saddle": "C–H 1.41 Å", "log10_prefactor": 15.3}, {"step": "CCHCHCCHC* → CHCCHCHC* + C*", "times": "5", "rev-vdW-DF2": [0.17, 1.29, -0.2, 2.1, 3.8], "r²SCAN+rVV10": [0.1, 1.31, -0.5, 1.9, 3.6], "optB88-vdW": [0.2, 1.27, -0.1, 2.2, 3.9], "RPBE": [0.21, 1.31, -0.4, 1.9, 3.6], "bonds_at_the_saddle": "C–C 2.23 Å", "log10_prefactor": 13.4}, {"step": "CCHCHCHCC* → CCHCHCHC* + C*", "rev-vdW-DF2": [-0.56, 0.9, 4.0, 5.6, 6.7], "r²SCAN+rVV10": [-0.75, 0.92, 3.8, 5.4, 6.6], "optB88-vdW": [-0.4, 1.0, 3.0, 4.8, 6.0], "RPBE": [-0.23, 1.04, 2.5, 4.4, 5.7], "bonds_at_the_saddle": "C–C 1.92 Å", "log10_prefactor": 13.5}, {"step": "C* + H* → CH*", "times": "11", "rev-vdW-DF2": [-0.47, 0.63, 6.5, 7.6, 8.4], "r²SCAN+rVV10": [-0.37, 0.68, 6.0, 7.2, 8.1], "optB88-vdW": [-0.5, 0.66, 6.2, 7.3, 8.2], "RPBE": [-0.54, 0.62, 6.6, 7.7, 8.5], "bonds_at_the_saddle": "C–H 1.53 Å", "log10_prefactor": 13.2}, {"step": "CCHCHC* + CH* → CHCCHCHC*", "times": "11", "note": "Its lowest proposed path had no saddle. Any further barrier is the height of a pose on that path over the lowest one.", "rev-vdW-DF2": [0.46, -1.8, 0.8, 2.7], "r²SCAN+rVV10": [0.66, 1.61, -4.1, -1.0, 1.1], "optB88-vdW": [0.28, 1.27, -0.4, 2.0, 3.6], "RPBE": [0.27, 1.25, -0.3, 2.1, 3.7], "log10_prefactor": 13.1}, {"step": "Ir* → Ir(s)", "reaction_energy_eV": {"rev-vdW-DF2": -1.83, "r²SCAN+rVV10": -1.93, "optB88-vdW": -1.73, "RPBE": -1.72}}]}, {"dose": "CH3OH", "sum": "CCHCHCHC* + 16 CHCCHCHC* + 9/4 CH3OH(g) → 4 CCHCHC(C)CHC* + 11 CCHCHC* + 13/2 C2H4(g) + 9/4 CO(g)", "steps": [{"step": "CCHCHCHC* → CHCHCHC* + C*", "rev-vdW-DF2": [0.59, 1.66, -4.9, -1.9, 0.2], "r²SCAN+rVV10": [0.45, 1.64, -4.8, -1.8, 0.3], "optB88-vdW": [0.71, 1.67, -5.1, -2.1, 0.1], "RPBE": [0.73, 1.72, -5.6, -2.5, -0.3], "bonds_at_the_saddle": "C–C 2.58 Å", "log10_prefactor": 12.6}, {"step": "CHCCHCHC* → CCHCHC* + CH*", "times": "12", "note": "Its lowest proposed path had no saddle. Any further barrier is the height of a pose on that path over the lowest one.", "rev-vdW-DF2": [-0.46, 3.3, 4.9, 6.1], "r²SCAN+rVV10": [-0.66, 0.95, 3.2, 4.9, 6.1], "optB88-vdW": [-0.28, 0.99, 2.8, 4.5, 5.8], "RPBE": [-0.27, 0.98, 2.9, 4.6, 5.8], "log10_prefactor": 13.2}, {"step": "CHCHCHC* → CCHCHC* + H*", "rev-vdW-DF2": [-0.28, 0.32, 11.0, 11.4, 11.7], "r²SCAN+rVV10": [-0.36, 0.27, 11.6, 11.9, 12.1], "optB88-vdW": [-0.21, 0.43, 9.9, 10.5, 11.0], "RPBE": [-0.22, 0.39, 10.3, 10.8, 11.2], "bonds_at_the_saddle": "C–H 1.46 Å", "log10_prefactor": 14.3}, {"step": "CCHCHC* → CHCHC* + C*", "times": "2", "rev-vdW-DF2": [0.53, 1.65, -3.9, -0.9, 1.2], "r²SCAN+rVV10": [0.42, 1.69, -4.3, -1.3, 0.9], "optB88-vdW": [0.54, 1.65, -4.0, -0.9, 1.2], "RPBE": [0.57, 1.69, -4.3, -1.2, 0.9], "bonds_at_the_saddle": "C–C 2.13 Å", "log10_prefactor": 13.6}, {"step": "CH3OH(g) → CH3OH*", "times": "9/4", "rev-vdW-DF2": [-0.71, 0.0, 5.2, 5.1, 5.1], "r²SCAN+rVV10": [-0.9, 0.0, 5.2, 5.1, 5.1], "optB88-vdW": [-0.73, 0.0, 5.2, 5.1, 5.1], "RPBE": [-0.04, 0.0, 1.5, 1.7, 1.8]}, {"step": "CHCHC* → CHC* + CH*", "times": "2", "rev-vdW-DF2": [0.0, 1.27, 0.6, 2.9, 4.5], "r²SCAN+rVV10": [-0.08, 1.32, 0.2, 2.5, 4.1], "optB88-vdW": [0.05, 1.3, 0.4, 2.7, 4.3], "RPBE": [0.01, 1.29, 0.5, 2.8, 4.4], "bonds_at_the_saddle": "C–C 2.00 Å", "log10_prefactor": 14.1}, {"step": "CH3OH* → CH2OH* + H*", "times": "9/4", "rev-vdW-DF2": [-0.22, 0.72, 6.8, 7.9, 8.7], "r²SCAN+rVV10": [-0.32, 0.75, 6.5, 7.7, 8.5], "optB88-vdW": [-0.16, 0.81, 5.9, 7.1, 8.1], "RPBE": [-0.01, 0.75, 6.5, 7.7, 8.5], "bonds_at_the_saddle": "C–H 1.53 Å", "log10_prefactor": 14.3}, {"step": "CH2OH* → CHOH* + H*", "times": "9/4", "rev-vdW-DF2": [-0.31, 0.43, 9.5, 10.1, 10.5], "r²SCAN+rVV10": [-0.33, 0.36, 10.2, 10.7, 11.0], "optB88-vdW": [-0.29, 0.54, 8.3, 9.1, 9.6], "RPBE": [-0.43, 0.51, 8.6, 9.3, 9.9], "bonds_at_the_saddle": "C–H 1.40 Å", "log10_prefactor": 13.8}, {"step": "CHOH* → HCO* + H*", "times": "9/4", "rev-vdW-DF2": [-0.3, 0.39, 10.2, 10.6, 11.0], "r²SCAN+rVV10": [-0.4, 0.44, 9.7, 10.2, 10.6], "optB88-vdW": [-0.29, 0.4, 10.1, 10.6, 10.9], "RPBE": [-0.14, 0.45, 9.6, 10.1, 10.5], "bonds_at_the_saddle": "O–H 1.40 Å", "log10_prefactor": 14.1}, {"step": "HCO* → CO* + H*", "times": "9/4", "rev-vdW-DF2": [-1.07, 0.51, 8.8, 9.6, 10.2], "r²SCAN+rVV10": [-1.16, 0.61, 7.7, 8.8, 9.5], "optB88-vdW": [-1.07, 0.5, 8.9, 9.7, 10.3], "RPBE": [-1.24, 0.36, 10.4, 10.9, 11.3], "bonds_at_the_saddle": "C–H 1.18 Å", "log10_prefactor": 14.1}, {"step": "CO* → CO(g)", "times": "9/4", "rev-vdW-DF2": [2.18, 2.18, -6.5, -2.7, 0.0], "r²SCAN+rVV10": [2.43, 2.43, -9.2, -4.8, -1.8], "optB88-vdW": [2.13, 2.13, -6.0, -2.3, 0.4], "RPBE": [1.8, 1.8, -2.5, 0.7, 2.9], "log10_prefactor": 16.5}, {"step": "CH* → C* + H*", "times": "5", "rev-vdW-DF2": [0.47, 1.1, 2.6, 4.5, 5.8], "r²SCAN+rVV10": [0.37, 1.05, 3.2, 4.9, 6.2], "optB88-vdW": [0.5, 1.9, 3.9, 5.3], "RPBE": [0.54, 1.9, 3.9, 5.3], "bonds_at_the_saddle": "C–H 1.53 Å", "log10_prefactor": 14.2}, {"step": "CHCCHCHC* + C* → CCHCHCCHC*", "times": "4", "rev-vdW-DF2": [-0.17, 1.11, 1.1, 3.2, 4.6], "r²SCAN+rVV10": [-0.1, 1.21, 0.0, 2.3, 3.9], "optB88-vdW": [-0.2, 1.07, 1.6, 3.5, 4.9], "RPBE": [-0.21, 1.1, 1.3, 3.3, 4.8], "bonds_at_the_saddle": "C–C 2.23 Å", "log10_prefactor": 13.0}, {"step": "CCHCHCCHC* + C* → CCHCHC(C)CHC*", "times": "4", "rev-vdW-DF2": [-0.07, 1.39, -2.1, 0.5, 2.3], "r²SCAN+rVV10": [0.01, 1.43, -2.6, 0.1, 1.9], "optB88-vdW": [-0.04, 1.46, -2.8, -0.1, 1.8], "RPBE": [-0.05, 1.56, -3.9, -1.1, 1.0], "bonds_at_the_saddle": "C–C 2.71 Å", "log10_prefactor": 12.7}, {"step": "CHC* + H* → CH2C*", "times": "2", "rev-vdW-DF2": [-0.66, 0.78, 5.0, 6.4, 7.3], "r²SCAN+rVV10": [-0.58, 0.89, 3.8, 5.4, 6.5], "optB88-vdW": [-0.72, 0.78, 4.9, 6.3, 7.3], "RPBE": [-0.75, 0.8, 4.7, 6.1, 7.1], "bonds_at_the_saddle": "C–H 1.60 Å", "log10_prefactor": 13.2}, {"step": "CH2C* + H* → CH2CH*", "times": "2", "rev-vdW-DF2": [0.45, 0.62, 6.2, 7.3, 8.1], "r²SCAN+rVV10": [0.6, 0.64, 5.5, 6.8, 7.7], "optB88-vdW": [0.39, 0.65, 6.0, 7.1, 8.0], "RPBE": [0.42, 0.62, 6.3, 7.4, 8.2], "bonds_at_the_saddle": "C–H 1.39 Å", "log10_prefactor": 12.8}, {"step": "2 CH* → C2H2*", "times": "9/2", "rev-vdW-DF2": [0.63, 1.26, -0.6, 1.8, 3.5], "r²SCAN+rVV10": [0.71, 1.31, -1.2, 1.3, 3.0], "optB88-vdW": [0.56, 1.23, -0.3, 2.0, 3.6], "RPBE": [0.58, 1.23, -0.3, 2.0, 3.6], "bonds_at_the_saddle": "C–C 2.33 Å", "log10_prefactor": 12.9}, {"step": "C2H2* + H* → CH2CH*", "times": "9/2", "rev-vdW-DF2": [0.35, 0.67, 5.7, 6.9, 7.8], "r²SCAN+rVV10": [0.48, 0.69, 5.4, 6.7, 7.6], "optB88-vdW": [0.29, 0.71, 5.3, 6.6, 7.5], "RPBE": [0.29, 0.67, 5.7, 6.9, 7.8], "bonds_at_the_saddle": "C–H 1.37 Å", "log10_prefactor": 12.8}, {"step": "CH2CH* + H* → C2H4*", "times": "13/2", "rev-vdW-DF2": [0.17, 0.45, 8.0, 8.8, 9.4], "r²SCAN+rVV10": [0.25, 0.45, 8.0, 8.8, 9.4], "optB88-vdW": [0.08, 0.48, 7.6, 8.5, 9.2], "RPBE": [0.06, 0.45, 8.0, 8.8, 9.4], "bonds_at_the_saddle": "C–H 1.48 Å", "log10_prefactor": 12.7}, {"step": "C2H4* → C2H4(g)", "times": "13/2", "rev-vdW-DF2": [1.39, 1.39, 2.7, 5.1, 6.8], "r²SCAN+rVV10": [1.6, 1.6, 0.4, 3.2, 5.2], "optB88-vdW": [1.35, 1.35, 3.1, 5.5, 7.1], "RPBE": [0.61, 0.61, 11.0, 12.0, 12.7], "log10_prefactor": 17.3}]}]}, "competing_reactions": {"fastest_steps_of_each_reactant_and_ligand": {"Ir(EtCp)(chd)*": [{"step": "Ir(EtCp)(chd)* → Ir(chd)* + (EtCp)*", "note": "Its top is the highest of several saddles.", "rev-vdW-DF2": [-2.9, 0.42, 9.3, 9.9, 10.4], "r²SCAN+rVV10": [-3.12, 0.38, 9.8, 10.3, 10.7], "optB88-vdW": [-2.75, 0.55, 8.0, 8.8, 9.4], "RPBE": [-2.21, 1.06, 2.5, 4.3, 5.6], "bonds_at_the_saddle": "Ir–C 2.13 Å", "log10_prefactor": 13.6}, {"step": "Ir(EtCp)(chd)* → Ir(cyclo[CH2CHCHCHCHCH])(EtCp)* + H*", "values": "as above"}, {"step": "Ir(EtCp)(chd)* → Ir(cyclo[C(CHCH3)CHCHCHCH])(chd)* + H*", "rev-vdW-DF2": [-2.99, 0.61, 8.1, 9.1, 9.9], "r²SCAN+rVV10": [-3.33, 0.62, 7.9, 9.0, 9.8], "optB88-vdW": [-2.77, 0.73, 6.8, 8.0, 9.0], "RPBE": [-1.42, 0.77, 6.4, 7.7, 8.7], "bonds_at_the_saddle": "C–H 1.44 Å", "log10_prefactor": 14.5}, {"step": "Ir(EtCp)(chd)* → Ir(EtCp)(chd)(g)", "rev-vdW-DF2": [1.29, 1.29, 5.0, 7.3, 9.0], "r²SCAN+rVV10": [1.71, 1.71, 0.5, 3.6, 5.8], "optB88-vdW": [1.39, 1.39, 3.9, 6.4, 8.2], "RPBE": [-0.55, 0.0, 13.0, 13.1, 13.1], "log10_prefactor": 18.7}], "CH3OH*": [{"step": "CH3OH* → CH3OH(g)", "rev-vdW-DF2": [0.71, 0.71, 9.6, 10.7, 11.4], "r²SCAN+rVV10": [0.9, 0.9, 7.5, 9.0, 10.0], "optB88-vdW": [0.73, 0.73, 9.4, 10.5, 11.3], "RPBE": [0.04, 0.04, 13.0, 13.1, 13.1], "log10_prefactor": 16.9}, {"step": "CH3OH* → CH2OH* + H*", "values": "as above"}, {"step": "CH3OH* → CH3O* + H*", "rev-vdW-DF2": [0.16, 0.7, 6.9, 7.8, 8.5], "r²SCAN+rVV10": [0.09, 0.77, 6.2, 7.2, 8.0], "optB88-vdW": [0.17, 0.73, 6.6, 7.6, 8.3], "RPBE": [0.36, 0.81, 5.7, 6.9, 7.7], "bonds_at_the_saddle": "O–H 1.46 Å", "log10_prefactor": 14.0}], "(EtCp)*": [{"step": "(EtCp)* → cyclo[C(CHCH3)CHCHCHCH]* + H*", "rev-vdW-DF2": [-0.56, 0.42, 9.7, 10.3, 10.8], "r²SCAN+rVV10": [-0.69, 0.35, 10.5, 10.9, 11.3], "optB88-vdW": [-0.5, 0.51, 8.7, 9.5, 10.0], "RPBE": [-0.36, 0.56, 8.2, 9.0, 9.7], "bonds_at_the_saddle": "C–H 1.39 Å", "log10_prefactor": 14.0}], "chd*": [{"step": "chd* → cyclo[CH2CHCHCHCHCH]* + H*", "rev-vdW-DF2": [-0.48, 0.44, 9.2, 9.8, 10.3], "r²SCAN+rVV10": [-0.6, 0.4, 9.6, 10.2, 10.6], "optB88-vdW": [-0.42, 0.53, 8.2, 9.0, 9.6], "RPBE": [-0.35, 0.56, 7.9, 8.8, 9.4], "bonds_at_the_saddle": "C–H 1.48 Å", "log10_prefactor": 13.7}, {"step": "chd* → chd(g)", "rev-vdW-DF2": [2.53, 2.53, -7.9, -3.2, 0.0], "r²SCAN+rVV10": [2.96, 2.96, -12.5, -7.0, -3.3], "optB88-vdW": [2.38, 2.38, -6.3, -1.9, 1.1], "RPBE": [0.81, 0.81, 10.5, 11.9, 12.9], "log10_prefactor": 19.0}]}, "the_precursor_alone": {"about": "One dose and purge of the precursor on the clean face at 400 °C, in rev-vdW-DF2's simulation.", "gases_given_off_less_taken_up_per_nm2": {"H2(g)": 7.2, "C6H6(g)": 0.3}, "left_on_each_nm2": {"CCHCHC(C)CHC*": 1.3, "CCHCHCHC*": 1.1, "CCHCHC*": 0.45, "C*": 0.38}, "one_of_its_routes": "Ir(EtCp)(chd)(g) → Ir(s) + C6H6(g) + CCHCHC(C)CHC* + 4 H2(g)", "steps": [{"step": "Ir(EtCp)(chd)(g) → Ir(EtCp)(chd)*", "values": "as above"}, {"step": "Ir(EtCp)(chd)* → Ir(chd)* + (EtCp)*", "values": "as above"}, {"step": "Ir(chd)* → Ir(cyclo[CH2CHCHCHCHCH])* + H*", "rev-vdW-DF2": [-0.08, 0.57, 8.1, 8.8, 9.4], "r²SCAN+rVV10": [-0.14, 0.59, 7.8, 8.7, 9.2], "optB88-vdW": [-0.04, 0.58, 8.0, 8.8, 9.3], "RPBE": [0.04, 0.87, 4.9, 6.2, 7.2], "bonds_at_the_saddle": "C–H 1.53 Å", "log10_prefactor": 13.9}, {"step": "(EtCp)* → cyclo[C(CHCH3)CHCHCHCH]* + H*", "values": "as above"}, {"step": "Ir(cyclo[CH2CHCHCHCHCH])* → Ir* + cyclo[CH2CHCHCHCHCH]*", "rev-vdW-DF2": [0.1, 0.68, 4.5, 5.6, 6.4], "r²SCAN+rVV10": [0.0, 0.62, 5.2, 6.2, 6.9], "optB88-vdW": [0.19, 0.78, 3.5, 4.8, 5.7], "RPBE": [0.91, 1.55, -4.7, -2.0, -0.1], "bonds_at_the_saddle": "Ir–C 2.31 Å", "log10_prefactor": 11.6}, {"step": "cyclo[C(CHCH3)CHCHCHCH]* → cyclo[C(CHCH2)CHCHCHCH]* + H*", "values": "as above"}, {"step": "cyclo[C(CHCH2)CHCHCHCH]* → cyclo[C(CHCH)CHCHCHCH]* + H*", "values": "as above"}, {"step": "cyclo[C(CHCH)CHCHCHCH]* → cyclo[C(CHC)CHCHCHCH]* + H*", "values": "as above"}, {"step": "cyclo[C(CHC)CHCHCHCH]* → cyclo[C(CHC)CCHCHCH]* + H*", "values": "as above"}, {"step": "cyclo[CH2CHCHCHCHCH]* → C6H6* + H*", "values": "as above"}, {"step": "cyclo[C(CHC)CCHCHCH]* → cyclo[C(CHC)CCCHCH]* + H*", "values": "as above"}, {"step": "cyclo[C(CHC)CCCHCH]* → CCHCHC(C)CHC*", "values": "as above"}, {"step": "C6H6* → C6H6(g)", "rev-vdW-DF2": [2.29, 2.29, -6.0, -1.8, 1.1], "r²SCAN+rVV10": [2.73, 2.73, -10.8, -5.8, -2.3], "optB88-vdW": [2.04, 2.04, -3.4, 0.3, 2.9], "RPBE": [0.5, 0.5, 13.0, 13.1, 13.1], "log10_prefactor": 18.3}, {"step": "2 H* → H2*", "times": "4", "rev-vdW-DF2": [0.96, 1.01, 4.0, 6.0, 7.3], "r²SCAN+rVV10": [1.18, 1.19, 2.2, 4.4, 6.0], "optB88-vdW": [0.88, 0.95, 4.7, 6.5, 7.8], "RPBE": [0.77, 0.93, 4.9, 6.7, 7.9], "bonds_at_the_saddle": "H–H 0.76 Å", "log10_prefactor": 14.9}, {"step": "H2* → H2(g)", "times": "4", "rev-vdW-DF2": [0.05, 0.05, 11.1, 11.0, 11.0], "r²SCAN+rVV10": [0.06, 0.06, 11.0, 10.9, 10.9], "optB88-vdW": [0.06, 0.06, 11.0, 10.9, 10.9], "RPBE": [-0.02, 0.0, 11.8, 11.6, 11.5], "log10_prefactor": 11.4}, {"step": "Ir* → Ir(s)", "values": "as above"}]}, "by_thermodynamics": {"about": "Each reactant's most favourable overall reaction by itself or with the film, whatever its rate, among the calculated solids and this network's gases, by rev-vdW-DF2's free energy at 300 °C.", "Ir(EtCp)(chd)": {"reaction": "Ir(EtCp)(chd)(g) → Ir(s) + 35/4 C(s) + 17/4 CH4(g)", "electronic energy, and free energy at 200, 300 and 400 °C with each gas at 1 bar, in eV": {"rev-vdW-DF2": [-5.58, -7.75, -8.15, -8.54], "r²SCAN+rVV10": [-5.75, -7.93, -8.33, -8.71], "optB88-vdW": [-5.77, -7.94, -8.34, -8.73], "RPBE": [-4.66, -6.84, -7.24, -7.62]}, "agreement": "The functionals agree on the sign at 300 °C, where they differ by up to 1.10 eV, or 14% of its mean size."}, "CH3OH": {"reaction": "CH3OH(g) → 1/4 CO2(g) + 3/4 CH4(g) + 1/2 H2O(g)", "electronic energy, and free energy at 200, 300 and 400 °C with each gas at 1 bar, in eV": {"rev-vdW-DF2": [-0.68, -0.99, -1.04, -1.09], "r²SCAN+rVV10": [-0.7, -1.01, -1.06, -1.11], "optB88-vdW": [-0.68, -0.99, -1.04, -1.1], "RPBE": [-0.78, -1.09, -1.15, -1.2]}, "agreement": "The functionals agree on the sign at 300 °C, where they differ by up to 0.11 eV, or 10% of its mean size."}}, "decomposition_in_the_gas": {"method": "Single points in Gaussian bases in our DFT code, on PBE0-D3(BJ) structures, for the single steps that a search with the learned potential OrbMol-v2 found likeliest. Saddles have transition-state theory's rates, and bonds that break without one a ceiling, from rejoining at every collision. The rates are for 10 Pa of the vapour in 100 Pa of N2, and are forward ones alone, so less is lost where the products rejoin. Surfaces, chains and routes of several steps aren't counted, and can be far faster. Against 5 measured rates of silanes' and aluminium alkyls' eliminations at high pressure, the rates were off by a mean factor of 18.1 in ωB97M-V, 19.8 in PBE0-D3(BJ) and 86.0 in r²SCAN-D4. As free-energy barriers, in ωB97M-V, 8 differences between them of over 0.2 eV (0.68 on average) were 29% off, and 100% had the right sign. So ωB97M-V missed our pass mark (tenfold, with differences under 50% off and 85% right in sign). No transition metal's rate was checked, nor the slowing at low pressure. These rates aren't in the simulation.", "Ir(EtCp)(chd)": {"fastest_at_400_°C": "Ir(EtCp)(chd) → Ir(cyclo[C(CH2)CHCHCHCH])(chd) + CH3", "doubts": ["A cyclic diene can pass its hydrogens to the metal and on to another ligand, or lose them as H2, in several steps, which the total lacks."], "log10 of a ceiling on the calculated channels' forward rate per second at 200, 300 and 400 °C": {"ωB97M-V": [-18.8, -12.1, -7.4], "PBE0-D3(BJ)": [-17.1, -10.7, -6.2], "r²SCAN-D4": [-13.6, -7.8, -3.8], "ωB97M(2)": [-19.1, -12.3, -7.6], "CCSD(T)": [-18.1, -11.6, -7.0]}}, "CH3OH": {"fastest_at_400_°C": "CH3OH → CH3 + OH", "log10 of a ceiling on the calculated channels' forward rate per second at 200, 300 and 400 °C": {"ωB97M-V": [-27.2, -20.1, -15.0], "PBE0-D3(BJ)": [-26.3, -19.3, -14.4], "r²SCAN-D4": [-24.5, -17.9, -13.2], "ωB97M(2)": [-27.5, -20.3, -15.2], "CCSD(T)": [-26.8, -19.7, -14.8]}}}}, "simulated_growth": {"about": "Simulated every 25 °C. Growth is the metal's atoms a nm² in the last cycle, and counts from 0.15. It's unlimited, as in chemical vapour deposition, if it's over 30 or if a dose of the precursor by itself still deposits over a quarter as much after 200 to 1,900 s of it, on the shared steps, which lack any traps or routes that this cycle's add. That deposit may then still be changing, by tenfold or more. What one reactant deposits otherwise is named at about that share, and etching is a net loss of the metal. Such rates assume an endless supply of gas. Self-limited growth needn't be saturated, since the cycle may clear the residues that stop a reactant by itself. A window is where growth is self-limited, the metal's share of the deposit is within 9 at.% of the film's, the precursor doesn't go on depositing with its residues, and no foreign solid is named. One is named only if it's favoured at the end of every dose (in unlimited growth, of the precursor's), among the elements and the incomplete set of compounds, nearly all binary, that were calculated. The face also has to hold over one atom a nm² of each of its foreign elements, even if only in whole ligands, so a solid may be favoured within a window too. Of several, the one that gains most for each of its atoms is named, though another may be more stable. All four functionals put every checked deposition from a halide, a carbonyl or RuO4 too far uphill, by about half of its enthalpy's mean size, so a lack of growth, or etching, may be false even where they agree.", "doubt": "The precursor's carbon has no sink in the model's main runs, so any that stays shuts the face, and limits the growth by assumption. A lack of deposition by the precursor alone, or a window's upper end, is therefore no sign that it's stable. In the other limit, if its carbon can also become graphite with no barrier, which may be too easy, the precursor alone first goes on depositing at 350 °C in rev-vdW-DF2. Only bare C atoms and chains become graphite, so any other fragments can jam the face, and delay that by over 100 K.", "rev-vdW-DF2": {"outcomes": {"50 to 650 °C": "no growth of Ir, with solid C favoured"}, "°C": [100, 150, 200, 250, 300, 350, 400], "Ir in a cycle": [0, 0, 0, 0, 0, 0, 0], "Ir from the precursor alone, with no sink for its carbon": [0, 0, 0, 0, 0, 0, 0], "Ir from the precursor alone, if its residues can form solids, and its carbon graphite, with no barrier": [0, 0, 0, 0, 0, 0.45, 3.6], "C left in broken ligands by its first dose": [16, 17, 17, 16, 17, 17, 17], "at_400_°C_where_the_cycles_give_no_growth": {"left_on_each_nm2": {"CCHCHC(C)CHC*": 2.1, "CCHCHCHC*": 1.0, "O*": 1.0}}}, "r²SCAN+rVV10": {"outcomes": {"50 to 650 °C": "no growth of Ir, with solid C favoured"}, "°C": [100, 150, 200, 250, 300, 350, 400], "Ir in a cycle": [0, 0, 0, 0, 0, 0, 0], "Ir from the precursor alone, with no sink for its carbon": [0, 0, 0, 0, 0, 0, 0], "Ir from the precursor alone, if its residues can form solids, and its carbon graphite, with no barrier": [0, 0, 0, 0, 0, 0, 2.2], "C left in broken ligands by its first dose": [17, 17, 18, 17, 17, 18, 18], "at_400_°C_where_the_cycles_give_no_growth": {"left_on_each_nm2": {"CCHCHC(C)CHC*": 1.5, "CCHCHCHC*": 1.3, "CCHCHC*": 0.71, "O*": 0.24}}}, "optB88-vdW": {"outcomes": {"50 to 650 °C": "no growth of Ir, with solid C favoured"}, "°C": [100, 150, 200, 250, 300, 350, 400], "Ir in a cycle": [0, 0, 0, 0, 0, 0, 0], "Ir from the precursor alone, with no sink for its carbon": [0.018, 0, 0, 0, 0, 0, 0], "Ir from the precursor alone, if its residues can form solids, and its carbon graphite, with no barrier": [0.018, 0, 0, 0, 0, 0.87, 4.6], "C left in broken ligands by its first dose": [10, 15, 17, 17, 18, 18, 18], "at_400_°C_where_the_cycles_give_no_growth": {"left_on_each_nm2": {"CCHCHC(C)CHC*": 2.2, "O*": 1.5, "CCHCHCHC*": 0.84}, "most_limiting_step": "None was confirmed. Making C* + O* → CO* ten times faster both ways raises the growth a few cycles later from 9.4e-07 to 3.9e-06, the most of 4 tried that pile up no residue, but that gain fades. Over the last 20 of 200 more cycles the mean growth is 2.5e-07 with that haste, and about 0 without. No other step was followed so long."}}, "RPBE": {"outcomes": {"50 to 650 °C": "no growth of Ir"}, "°C": [100, 150, 200, 250, 300, 350, 400], "Ir in a cycle": [0, 0, 0, 0, 0, 0, 0], "Ir from the precursor alone, with no sink for its carbon": [0, 0, 0, 0, 0, 0, 0], "Ir from the precursor alone, if its residues can form solids, and its carbon graphite, with no barrier": [0, 0, 0, 0, 0, 0, 0], "C left in broken ligands by its first dose": [0, 0, 0, 0, 0, 0, 0], "at_400_°C_where_the_cycles_give_no_growth": {"left_on_each_nm2": {"C*": 0.7, "O*": 0.12}, "most_limiting_step": "None was found within a few cycles, but making OH* + C* → COH* ten times faster both ways helps later. Over the last 20 of 200 more cycles the mean growth is 8.5e-06 with that haste, and 5.4e-06 without. No other step was followed so long."}}, "rev-vdW-DF2, if every adsorbate crowds every other": {"50 to 650 °C": "no growth of Ir, with solid C favoured"}}, "one_simulated_cycle": {"about": "Cycle 100 of rev-vdW-DF2's simulation at 400 °C, on each nm². Only the largest amounts are given.", "doses": [{"dose": "Ir(EtCp)(chd)", "gases_given_off_less_taken_up": {}, "left_after_its_purge": {"CCHCHC(C)CHC*": 2.1, "CCHCHCHC*": 1.0, "O*": 1.0}}, {"dose": "CH3OH", "gases_given_off_less_taken_up": {"H2(g)": 0.0051}, "left_after_its_purge": {"CCHCHC(C)CHC*": 2.1, "CCHCHCHC*": 1.0, "O*": 1.0}}]}, "simulated_window_up_to_400_°C": {"rev-vdW-DF2": "none", "r²SCAN+rVV10": "none", "optB88-vdW": "none", "RPBE": "none", "agreement": "No functional has one.", "rev-vdW-DF2, if every adsorbate crowds every other": "none"}}